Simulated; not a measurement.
{"formula": "InAlP2", "space_group": "I-42d", "property": "relaxed structure and ground state", "method": {"name": "r²SCAN+D4", "program": "dft", "in_general": "The crystal is relaxed with density functional theory in a plane-wave PAW code, using r²SCAN+D4, with spin. That is r²SCAN, a meta-GGA functional, with the D4 correction for dispersion forces. DFT starts from a learned potential's guess (PET-MAD or PET-OMat) where that lies near the starting structure, and from the starting structure too where the guess goes far. A few collinear magnetic orders are tried wherever a moment survives, and the relaxation keeps the starting symmetry unless such an order lowers it. All this is at 0 K, for perfectly ordered crystals, without zero-point energy, spin–orbit coupling or a Hubbard U. D4 adds an attraction between pairs of atoms, whose strength goes by their elements, their numbers of neighbours and their estimated charges, and a term for triples. For many elements the pairs' strength can change abruptly with the number of neighbours, which put steps of up to 40 meV per atom in the energies of their measured crystals as we scaled the cells. Such steps turned up with Be, Na, Mg, K, Ca, Cr, Mn, Fe, Co, Ni, Rb, Sr, Tc, Ru, Pd, In, Sn, Cs, Ba, Eu, Re, Os, Tl and Pb, though seldom with some of them. Smaller ones, of up to about 7 meV per atom, also turned up with some of the other elements, most often Mo and W.", "caveats": ["The real crystal is zinc blende with In and Al at random. This is an ordered model of it, of the chalcopyrite type."]}, "notes": ["The dispersion term of r²SCAN+D4 can change abruptly with an atom's number of neighbours. As we scaled measured crystals' cells, this put steps of up to 8 meV per atom in the energies of some with In. We didn't check this crystal or its elements' references for such a step. One could make its cell and energy wrong."], "values": {"volume_Å3_per_atom": 22.71, "density_g_per_cm3": 3.72, "formation_energy_eV_per_atom": -0.551, "band_gap_eV": 1.98, "least_direct_gap_eV": 1.98, "magnetic_order": "none"}, "structure": {"cell": {"a": 5.673, "c": 11.29}, "sites": [["In", "4a", 0, 0, 0], ["Al", "4b", 0, 0, 0.5], ["P", "8d", 0.2773, 0.25, 0.125]], "relaxed_in": "r²SCAN+D4", "starting_structure": "a calculated one from the Alexandria database", "before_relaxation": {"space_group": "I-42d", "cell": {"a": 5.725, "c": 11.394}, "sites": [["In", "4a", 0, 0, 0], ["Al", "4b", 0, 0, 0.5], ["P", "8d", 0.2781, 0.25, 0.125]]}}, "notes_on_the_results": {"notes": ["Relaxed InAlP₂: space group I-42d, 8 atoms in the primitive cell, 22.71 Å³ per atom, 3.72 g/cm³", "Neighbours: In has 4 P at 2.55 Å [InP₄ tetrahedron]. Al has 4 P at 2.37 Å [AlP₄ tetrahedron]. P has 2 Al at 2.37 Å and 2 In at 2.55 Å.", "Formation energy: −0.551 eV per atom, from fcc In (space group Fm-3m, not its usual form), fcc Al (space group Fm-3m) and black P (space group Cmce; measured enthalpies usually start from red P or else from white P, which lies higher).", "Magnetism: no moments survive from a start with parallel spins.", "Band gap (r²SCAN+D4): 1.98 eV, direct, at Γ."]}, "run_times": {"this_calculation": ["The learned potential PET-MAD, first guess at the structure, which DFT may not use (8 atoms): 18 s on 4 vCPUs (Intel Xeon).", "r²SCAN+D4 single point, 2 runs (8 atoms): 5 s (75 k-points, spin-polarised) and 6 s (200 k-points) on 4 vCPUs (AMD EPYC).", "r²SCAN+D4 relaxation (8 atoms, 75 k-points, 5 steps): 6 s on 4 vCPUs (AMD EPYC).", "r²SCAN+D4 single point with band energies, 2 runs (8 atoms, 75 k-points): 4 s (bands at 11 k-points) and 6 s (bands at 38 k-points) on 4 vCPUs (AMD EPYC).", "Together these used 3.0 vCPU-minutes."]}}